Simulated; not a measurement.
{"formula": "SrW4O12", "space_group": "Im-3m", "property": "plasma frequency and Fermi velocity", "method": {"name": "r²SCAN+U (U = 3 eV on W)", "program": "The DFT code and BoltzTraP2 26.3.1", "known_error": "In our tests on 28 metals, its plasma frequencies missed the measured ones by 13% in the median and were mostly too high, most of all in the magnets Fe and FeSn, at 1.7 and 2.6 times the measured."}, "notes": ["BoltzTraP2 interpolated the bands from 104 irreducible k-points. The sums over the Fermi surface are at 300 K, without spin–orbit coupling. The plasma frequency is Drude's, unscreened. All electrons are taken to have one mean free path λ, which isn't calculated. Correlations that make electrons heavier are left out.", "These figures depend on the U, and this method can leave a real Mott insulator metallic.", "These are the figures of the magnetic order that is given, and can change much with that order.", "The remaining notes are on the crystal's structure and ground state.", "r²SCAN+U can choose the wrong magnetic order, or give one to a crystal that really has none."], "caution": "The crystal's structure or ground state is in some doubt; see the notes after the results.", "structure": {"cell": {"a": 7.691}, "sites": [["Sr", "2a", 0, 0, 0], ["W", "8c", 0.25, 0.25, 0.25], ["O", "24h", 0, 0.2463, 0.2463]], "relaxed_in": "r²SCAN+U (U = 3 eV on W)", "starting_structure": "a calculated one from the Alexandria database"}, "values": {"plasma_frequency_eV": 4.23, "rms_fermi_velocity_1e5_m_per_s": 7.39, "resistivity_times_mean_free_path_1e-16_ohm_m2": 20.3, "spin_polarisation_of_current_percent": 13}, "ground_state": {"method": "r²SCAN+U", "program": "dft", "energy_above_hull_meV_per_atom": 32, "magnetic_order": "ferromagnetic", "kind_of_order_is_decided_in_this_method": false}, "notes_on_the_results": {"notes": ["The mean plasma frequency is 3.18 eV for the majority spin and 2.79 eV for the minority spin, which add in squares. In these sums the two spins have 0.09 and 0.08 states per eV and atom, with root-mean-square velocities of 7.63 and 7.11 × 10⁵ m/s. With one relaxation time, the current's spin polarisation is 13%, in favour of the majority spin.", "The remaining notes are on the crystal's structure and ground state.", "The ground state's Fermi level lies about 1.3 eV above a gap of about 1.0 eV, with 2 electrons between them for every 17 atoms.", "The crystal comes out as a metal with its U, which suits insulators: a U favours moments, and an order of charges or orbitals that would open a gap can be missed.", "The moments vanish in a run with spin–orbit coupling, so the magnetic order that is given may exist only without it."]}, "run_times": {"this_property": ["r²SCAN+U single point with band energies, 5 runs (17 atoms, 10×10×10 k-mesh, spin-polarised): from 14 s (bands at 20 k-points) to 44 s (bands at 320 k-points) on 16 vCPUs (AMD EPYC), summing to 2.2 min.", "BoltzTraP2, band interpolation and Boltzmann transport, 3 runs (17 atoms, 6 bands): from 7 s (20 irreducible k-points) to 7 s (104 irreducible k-points) on 4 vCPUs (AMD EPYC), summing to 21 s.", "Together these used 37 vCPU-minutes."]}}